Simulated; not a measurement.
{"material": "Ru₂Si on ZnTe(001)", "family": "semiconductors under one contact", "design": {"semiconductor": "ZnTe", "face": "(001)", "contact": "Ru2Si"}, "name": "Ru₂Si on ZnTe(001)", "semiconductor": "ZnTe", "semiconductor_face": "(001)", "contact": "Ru2Si", "contact_structure": "Co₂Si type", "contact_space_group": "Pnma", "spin": "none, so any magnetic order is left out", "terminating_element": null, "segregated_element": null, "method": "Periodic cells of alternating semiconductor and contact, each with two interfaces and its own orientation of the contact, which takes the strain. The learned potential PET-MAD chose each cell's endings and arrangement. Our DFT code then relaxed all but the semiconductor's middle in r²SCAN (PAW, 480 eV). A barrier joins r²SCAN's Fermi level to the bulk's HSE06 band edges through the electrostatic potential in that middle, with spin–orbit coupling in the valence edge. It and the interface energy are means of the cell's two interfaces. The interface energy is against the bulk semiconductor and the strained contact, whose strain energy is the learned potential's, at the chemical potentials given, which are in the middle of any range that is left free, and against the pure element for any added atoms. That with no reservoir has each cell at the potentials that favour it least, of those that the two crystals allow. A relaxation has settled once its forces are under 0.12 eV/Å and the next step promises under 0.03 eV, or once they are under 0.35 eV/Å and two steps have gained under 0.03 eV.", "check_against_measurements": {"summary": "The calculated electron barriers were compared with 84 published values, for cleanly laid metals and a few silicides on 16 semiconductors, and their difference between two semiconductors under one contact was 0.42 eV off (root mean square), or 0.38 eV without two partly finished cases. Diamond, SiC, GaN and ZnO were then set aside, as their barriers had been 0.6 to 1.2 eV off in separate checks of changing the contact, and on the other eleven it was 0.30 eV off, against 0.58 eV for predicting none, with barriers that were 0.16 eV too low on average, and nearly 0.4 eV on ZnS, ZnTe and CdTe. The difference between two contacts on one III–V crystal was worse than predicting none, and so was that between two nitrides or other such compounds on Si or Ge. On Ge, counting a later comparison, six of the seven contacts that were calculated under 0.35 eV measure 0.49 to 0.60. The ordered alloys, InAs, GaSb, AlSb, AlP, BP, BAs, BeTe, CdSe, the polar faces of CdS, compound contacts on any of these but Si and Ge, hole barriers, interface energies and the effect of changing the face are unchecked.", "properties": {"electron barrier": {"bar": "missed, with an error in a change of 0.42 eV, against a bar of 0.40 and 1.50 for predicting no change, once two partly finished cases are counted", "least_change_taken_as_resolved": "0.45 eV"}}, "failed": {"a barrier's change between two contacts on one III–V crystal": "an error in a change of 0.22 eV, against a bar of 0.40 and 0.17 for predicting no change", "a barrier's change between two nitrides or other such compounds on Si or Ge": "an error in a change of 0.36 eV, against a bar of 0.40 and 0.26 for predicting no change"}}, "notes": ["with one cell, the barrier is that of the arrangement found, and another search could give a different one", "every interface is clean and at 0 K; the search lets the outer 3 to 4 Å of each crystal mix, which for a reactive metal can take up most or all of the contact, as that may be only 11 Å thick", "the search is short and can miss the lowest arrangement, and the barriers have no image lowering or band bending", "the k-mesh is shifted to leave out the zone's centre, so states at a band's very edge aren't sampled; a negative barrier means that the Fermi level lies in the band, and its size is rough", "VASP supplied the band edges' small steps from the k-mesh to the true extrema, and the spin–orbit shift"], "caution": "Some of these results are doubtful; see the notes after them.", "electron_barrier_eV": 1.53, "hole_barrier_eV": 0.43, "hse06_band_gap_eV": 1.96, "interface_energy_J_per_m2": 1.53, "interface_energy_with_no_reservoir_J_per_m2": 1.77, "values_are": "means over the cells", "cells_without_a_result": 0, "barrier_standard_error_eV": 0.19, "barrier_standard_error_is": "from the difference between a cell's two interfaces", "chemical_potentials_against_the_elements_eV": {"Zn": -0.57, "Te": -0.57, "Ru": -0.3, "Si": -0.6}, "cells": [{"contact_face": "(010)", "contact_strains_percent": [0.9, -4.7], "area_angstrom2": 112.2, "formula": "Ru84Si42Te54Zn48", "electron_barrier_eV": 1.53, "hole_barrier_eV": 0.43, "interface_energy_J_per_m2": 1.53, "rough_electron_barriers_at_the_semiconductors_upper_and_lower_faces_from_the_field_in_its_middle_eV": [1.34, 1.71], "k_mesh": [4, 2, 1], "largest_force_eV_per_angstrom": 0.112, "relaxation_settled": true, "thickest_mixed_layer_angstrom": 0.0, "contact_atoms": 126, "contact_atoms_over_3.6_angstrom_from_the_semiconductors": 93, "structure_from_the_learned_potential": {"lattice_angstrom": [[8.647, 0.0, 0.0], [0.0, 12.971, 0.0], [2.04, 0.003, 41.565]], "species": ["Ru", "Ru", "Ru", "Ru", "Ru", "Ru", "Ru", "Ru", "Ru", "Si", "Ru", "Si", "Si", "Si", "Si", "Ru", "Si", "Ru", "Si", "Si", "Si", "Ru", "Si", "Ru", "Si", "Si", "Ru", "Ru", "Ru", "Ru", "Ru", "Ru", "Ru", "Ru", "Ru", "Ru", "Zn", "Zn", "Te", "Te", "Te", "Te", "Te", "Te", "Zn", "Zn", "Zn", "Zn", "Te", "Te", "Te", "Te", "Te", "Te", "Zn", "Zn", "Zn", "Zn", "Zn", "Zn", "Te", "Te", "Te", "Te", "Te", "Te", "Zn", "Zn", "Zn", "Zn", "Zn", "Zn", "Te", "Te", "Te", "Te", "Te", "Te", "Zn", "Zn", "Zn", "Zn", "Zn", "Zn", "Te", "Te", "Te", "Te", "Te", "Te", "Zn", "Zn", "Zn", "Zn", "Zn", "Zn", "Te", "Te", "Te", "Te", "Te", "Te", "Zn", "Zn", "Zn", "Zn", "Zn", "Zn", "Te", "Te", "Te", "Te", "Te", "Te", "Zn", "Zn", "Zn", "Zn", "Zn", "Zn", "Te", "Te", "Te", "Te", "Te", "Te", "Zn", "Zn", "Zn", "Zn", "Zn", "Te", "Te", "Te", "Te", "Te", "Te", "Zn", "Ru", "Ru", "Ru", "Ru", "Ru", "Ru", "Ru", "Ru", "Ru", "Si", "Ru", "Si", "Ru", "Si", "Si", "Si", "Si", "Ru", "Si", "Si", "Si", "Si", "Ru", "Si", "Si", "Ru", "Ru", "Ru", "Ru", "Ru", "Ru", "Ru", "Ru", "Ru", "Ru", "Ru", "Si", "Si", "Si", "Ru", "Ru", "Ru", "Ru", "Ru", "Ru", "Ru", "Ru", "Ru", "Si", "Si", "Si", "Ru", "Ru", "Ru", "Ru", "Ru", "Ru", "Si", "Si", "Si", "Ru", "Ru", "Ru", "Si", "Si", "Si", "Ru", "Ru", "Ru", "Ru", "Ru", "Ru", "Si", "Si", "Si", "Ru", "Ru", "Ru", "Ru", "Ru", "Ru", "Ru", "Ru", "Ru", "Si", "Si", "Si", "Ru", "Ru", "Ru"], "cartesian_positions_angstrom": [[1.528, 6.503, -17.529], [3.395, 4.649, -17.509], [4.403, 2.161, -17.533], [7.312, 10.822, -17.496], [0.537, 9.004, -17.49], [3.73, 12.451, -17.485], [6.282, 0.331, -17.468], [0.383, 0.067, -17.402], [3.389, 8.658, -17.394], [2.047, 1.823, -17.418], [6.298, 4.342, -17.386], [7.831, 6.132, -17.405], [7.518, 2.308, -17.373], [4.991, 10.401, -17.398], [4.627, 6.64, -17.371], [6.512, 8.178, -17.371], [1.687, 11.057, -17.372], [0.696, 3.861, -17.348], [4.791, 4.433, -15.548], [4.477, 0.592, -15.514], [1.94, 8.74, -15.496], [3.126, 10.773, -15.479], [7.658, 0.056, -15.437], [8.612, 7.317, -15.444], [1.512, 4.979, -15.441], [7.212, 9.305, -15.406], [3.171, 6.636, -15.406], [5.77, 11.531, -15.393], [2.134, 0.273, -15.381], [5.966, 6.434, -15.366], [2.88, 2.972, -15.39], [6.04, 2.37, -15.365], [0.244, 10.981, -15.302], [0.185, 2.087, -15.271], [4.916, 8.865, -15.001], [7.871, 4.637, -15.001], [4.518, 2.566, -13.397], [2.036, 11.762, -13.369], [1.996, 1.705, -13.183], [4.531, 6.977, -13.164], [7.404, 2.832, -13.179], [4.65, 10.722, -13.148], [8.485, 6.372, -13.023], [0.033, 10.272, -12.654], [2.028, 6.341, -11.449], [6.506, 6.542, -11.251], [6.636, 10.985, -11.138], [1.924, 10.791, -10.836], [2.172, 4.176, -10.082], [6.472, 0.282, -10.029], [6.394, 4.301, -10.02], [2.212, 0.121, -9.884], [2.233, 8.464, -9.838], [6.487, 8.713, -9.811], [8.632, 4.323, -8.554], [8.604, 0.049, -8.461], [4.264, 4.338, -8.472], [4.4, 12.993, -8.418], [0.026, 8.618, -8.29], [4.357, 8.614, -8.25], [4.323, 2.189, -6.876], [4.323, 6.433, -6.838], [4.328, 10.832, -6.863], [-0.003, 2.203, -6.899], [0.0, 6.426, -6.877], [8.651, 10.843, -6.888], [6.486, 10.809, -5.35], [6.486, 2.162, -5.35], [6.486, 6.486, -5.35], [2.162, 10.809, -5.35], [2.162, 2.162, -5.35], [2.162, 6.486, -5.35], [6.486, 12.971, -3.822], [6.486, 4.324, -3.822], [6.486, 8.647, -3.822], [2.162, 12.971, -3.822], [2.162, 4.324, -3.822], [2.162, 8.647, -3.822], [0.0, 8.647, -2.293], [0.0, 0.0, -2.293], [0.0, 4.324, -2.293], [4.324, 8.647, -2.293], [4.324, 0.0, -2.293], [4.324, 4.324, -2.293], [0.0, 10.809, -0.764], [0.0, 2.162, -0.764], [0.0, 6.486, -0.764], [4.324, 10.809, -0.764], [4.324, 2.162, -0.764], [4.324, 6.486, -0.764], [2.162, 6.486, 0.764], [2.162, 10.809, 0.764], [2.162, 2.162, 0.764], [6.486, 6.486, 0.764], [6.486, 10.809, 0.764], [6.486, 2.162, 0.764], [2.162, 8.647, 2.293], [2.162, 12.971, 2.293], [2.162, 4.324, 2.293], [6.486, 8.647, 2.293], [6.486, 12.971, 2.293], [6.486, 4.324, 2.293], [4.324, 4.324, 3.822], [4.324, 8.647, 3.822], [4.324, 0.0, 3.822], [8.647, 4.324, 3.822], [8.647, 8.647, 3.822], [8.647, 0.0, 3.822], [4.324, 6.486, 5.35], [4.324, 10.809, 5.35], [4.324, 2.162, 5.35], [8.647, 6.486, 5.35], [8.647, 10.809, 5.35], [8.647, 2.162, 5.35], [6.49, 2.15, 6.884], [6.48, 6.58, 6.902], [6.487, 10.709, 6.881], [2.167, 2.154, 6.828], [2.171, 6.642, 6.861], [2.153, 10.657, 6.86], [2.34, 4.347, 8.283], [1.805, 8.654, 8.481], [2.156, -0.031, 8.336], [6.48, 8.672, 8.498], [6.66, 4.3, 8.435], [6.385, -0.023, 8.491], [4.103, 8.743, 9.607], [8.641, 0.357, 9.716], [0.269, 4.32, 9.838], [4.451, 4.302, 9.86], [4.204, 12.966, 10.029], [4.594, 6.58, 11.14], [3.58, 10.861, 11.47], [0.369, 2.25, 11.48], [4.055, 2.17, 11.556], [0.816, 6.265, 11.657], [7.039, 10.441, 11.736], [6.957, 7.348, 11.775], [2.178, 2.132, 13.488], [5.14, 10.769, 13.614], [5.125, 6.688, 13.786], [4.13, 0.271, 13.709], [2.335, 11.017, 13.808], [1.208, 4.605, 13.78], [7.054, 8.89, 13.8], [2.029, 7.272, 13.851], [8.028, 2.392, 13.849], [1.065, 0.088, 13.834], [4.928, 2.942, 13.86], [6.796, 4.448, 13.875], [7.815, 11.6, 13.894], [3.937, 8.76, 13.924], [3.535, 4.946, 13.905], [6.438, 0.648, 13.9], [0.717, 9.305, 13.948], [8.012, 6.45, 13.931], [0.864, 2.416, 15.772], [3.744, 11.077, 15.786], [4.192, 1.692, 15.791], [1.239, 6.054, 15.817], [2.419, 0.11, 15.796], [6.597, 6.734, 15.868], [7.059, 10.37, 15.877], [2.889, 3.684, 15.806], [5.311, 8.716, 15.853], [5.44, 4.667, 15.93], [5.778, 12.38, 15.815], [2.577, 9.003, 15.943], [8.359, 0.357, 15.934], [3.559, 6.463, 15.95], [8.156, 4.371, 15.878], [0.726, 10.829, 15.974], [6.477, 2.153, 15.99], [8.662, 8.136, 15.922], [6.495, 0.713, 17.961], [0.739, 9.387, 17.993], [3.594, 5.033, 17.936], [2.23, 2.076, 17.936], [5.12, 10.727, 17.932], [7.994, 6.4, 17.947], [8.236, 2.418, 17.96], [2.482, 11.088, 17.939], [5.315, 6.746, 17.966], [7.645, 11.614, 17.954], [1.886, 7.285, 17.953], [4.756, 2.967, 17.943], [1.039, 0.015, 17.942], [3.912, 8.673, 17.948], [6.786, 4.33, 17.957], [1.272, 4.61, 17.9], [4.165, 0.294, 17.891], [7.037, 8.931, 17.956], [0.689, 10.831, 19.998], [3.56, 6.492, 20.041], [6.454, 2.188, 20.008], [0.942, 2.402, 20.012], [3.816, 11.046, 20.006], [6.698, 6.732, 20.004], [2.421, 0.044, 19.997], [5.267, 8.683, 20.01], [8.175, 4.36, 20.002], [4.114, 1.724, 19.981], [6.973, 10.389, 19.988], [1.22, 6.061, 19.982], [2.911, 3.816, 19.989], [5.765, 12.478, 20.001], [0.023, 8.145, 20.017], [8.354, 0.358, 20.008], [2.584, 9.007, 20.013], [5.475, 4.681, 20.012], [6.507, 0.745, 22.011], [0.708, 9.416, 22.06], [3.605, 5.058, 22.07], [2.254, 2.077, 22.071], [5.113, 10.714, 22.084], [8.011, 6.392, 22.082], [8.255, 2.408, 22.067], [2.464, 11.085, 22.056], [5.368, 6.725, 22.06], [7.647, 11.607, 22.05], [1.847, 7.331, 22.062], [4.745, 2.976, 22.036], [1.034, 0.022, 22.067], [3.944, 8.626, 22.111], [6.835, 4.312, 22.105], [1.29, 4.635, 22.024], [4.167, 0.299, 22.083], [7.039, 8.944, 22.025]]}, "structure_relaxed_in_r2scan": {"lattice_angstrom": [[8.647, 0.0, 0.0], [0.0, 12.971, 0.0], [2.033, -0.015, 41.65]], "species": ["Ru", "Ru", "Ru", "Ru", "Ru", "Ru", "Ru", "Ru", "Ru", "Si", "Ru", "Si", "Si", "Si", "Si", "Ru", "Si", "Ru", "Si", "Si", "Si", "Ru", "Si", "Ru", "Si", "Si", "Ru", "Ru", "Ru", "Ru", "Ru", "Ru", "Ru", "Ru", "Ru", "Ru", "Zn", "Zn", "Te", "Te", "Te", "Te", "Te", "Te", "Zn", "Zn", "Zn", "Zn", "Te", "Te", "Te", "Te", "Te", "Te", "Zn", "Zn", "Zn", "Zn", "Zn", "Zn", "Te", "Te", "Te", "Te", "Te", "Te", "Zn", "Zn", "Zn", "Zn", "Zn", "Zn", "Te", "Te", "Te", "Te", "Te", "Te", "Zn", "Zn", "Zn", "Zn", "Zn", "Zn", "Te", "Te", "Te", "Te", "Te", "Te", "Zn", "Zn", "Zn", "Zn", "Zn", "Zn", "Te", "Te", "Te", "Te", "Te", "Te", "Zn", "Zn", "Zn", "Zn", "Zn", "Zn", "Te", "Te", "Te", "Te", "Te", "Te", "Zn", "Zn", "Zn", "Zn", "Zn", "Zn", "Te", "Te", "Te", "Te", "Te", "Te", "Zn", "Zn", "Zn", "Zn", "Zn", "Te", "Te", "Te", "Te", "Te", "Te", "Zn", "Ru", "Ru", "Ru", "Ru", "Ru", "Ru", "Ru", "Ru", "Ru", "Si", "Ru", "Si", "Ru", "Si", "Si", "Si", "Si", "Ru", "Si", "Si", "Si", "Si", "Ru", "Si", "Si", "Ru", "Ru", "Ru", "Ru", "Ru", "Ru", "Ru", "Ru", "Ru", "Ru", "Ru", "Si", "Si", "Si", "Ru", "Ru", "Ru", "Ru", "Ru", "Ru", "Ru", "Ru", "Ru", "Si", "Si", "Si", "Ru", "Ru", "Ru", "Ru", "Ru", "Ru", "Si", "Si", "Si", "Ru", "Ru", "Ru", "Si", "Si", "Si", "Ru", "Ru", "Ru", "Ru", "Ru", "Ru", "Si", "Si", "Si", "Ru", "Ru", "Ru", "Ru", "Ru", "Ru", "Ru", "Ru", "Ru", "Si", "Si", "Si", "Ru", "Ru", "Ru"], "cartesian_positions_angstrom": [[1.558, 6.459, -17.568], [3.399, 4.612, -17.601], [4.423, 2.139, -17.555], [7.352, 10.78, -17.53], [0.547, 8.947, -17.58], [3.715, 12.464, -17.574], [6.296, 0.281, -17.491], [0.4, 0.049, -17.478], [3.378, 8.666, -17.453], [2.065, 1.822, -17.442], [6.268, 4.372, -17.451], [7.87, 6.118, -17.429], [7.475, 2.309, -17.44], [5.009, 10.403, -17.418], [4.627, 6.629, -17.457], [6.553, 8.155, -17.486], [1.69, 11.016, -17.421], [0.705, 3.846, -17.398], [4.82, 4.456, -15.578], [4.452, 0.573, -15.555], [2.002, 8.766, -15.536], [3.186, 10.816, -15.564], [7.79, -0.034, -15.453], [8.7, 7.371, -15.48], [1.437, 5.021, -15.448], [7.135, 9.26, -15.437], [3.175, 6.587, -15.452], [5.853, 11.541, -15.419], [2.115, 0.318, -15.447], [5.995, 6.469, -15.472], [2.884, 3.073, -15.448], [5.979, 2.382, -15.376], [0.282, 10.814, -15.337], [0.136, 2.104, -15.35], [4.889, 8.888, -15.041], [7.849, 4.69, -14.994], [4.485, 2.413, -13.409], [2.019, 11.758, -13.452], [1.987, 1.72, -13.219], [4.623, 6.982, -13.278], [7.429, 2.821, -13.248], [4.663, 10.739, -13.169], [8.419, 6.425, -13.039], [0.061, 10.236, -12.612], [1.827, 6.321, -11.352], [6.523, 6.573, -11.179], [6.661, 11.018, -11.164], [1.979, 10.792, -10.866], [2.133, 4.129, -10.082], [6.487, 0.295, -10.021], [6.363, 4.285, -10.048], [2.229, 0.124, -9.898], [2.246, 8.467, -9.829], [6.479, 8.752, -9.79], [8.599, 4.31, -8.563], [8.624, 0.038, -8.477], [4.234, 4.335, -8.485], [4.41, 12.989, -8.425], [0.036, 8.623, -8.287], [4.362, 8.614, -8.223], [4.322, 2.188, -6.878], [4.323, 6.419, -6.835], [4.328, 10.841, -6.853], [-0.005, 2.192, -6.902], [-0.005, 6.418, -6.882], [8.653, 10.846, -6.881], [6.486, 10.809, -5.35], [6.486, 2.162, -5.35], [6.486, 6.486, -5.35], [2.162, 10.809, -5.35], [2.162, 2.162, -5.35], [2.162, 6.486, -5.35], [6.486, 12.971, -3.822], [6.486, 4.324, -3.822], [6.486, 8.647, -3.822], [2.162, 12.971, -3.822], [2.162, 4.324, -3.822], [2.162, 8.647, -3.822], [0.0, 8.647, -2.293], [0.0, 0.0, -2.293], [0.0, 4.324, -2.293], [4.324, 8.647, -2.293], [4.324, 0.0, -2.293], [4.324, 4.324, -2.293], [0.0, 10.809, -0.764], [0.0, 2.162, -0.764], [0.0, 6.486, -0.764], [4.324, 10.809, -0.764], [4.324, 2.162, -0.764], [4.324, 6.486, -0.764], [2.162, 6.486, 0.764], [2.162, 10.809, 0.764], [2.162, 2.162, 0.764], [6.486, 6.486, 0.764], [6.486, 10.809, 0.764], [6.486, 2.162, 0.764], [2.162, 8.647, 2.293], [2.162, 12.971, 2.293], [2.162, 4.324, 2.293], [6.486, 8.647, 2.293], [6.486, 12.971, 2.293], [6.486, 4.324, 2.293], [4.324, 4.324, 3.822], [4.324, 8.647, 3.822], [4.324, 0.0, 3.822], [8.647, 4.324, 3.822], [8.647, 8.647, 3.822], [8.647, 0.0, 3.822], [4.324, 6.486, 5.35], [4.324, 10.809, 5.35], [4.324, 2.162, 5.35], [8.647, 6.486, 5.35], [8.647, 10.809, 5.35], [8.647, 2.162, 5.35], [6.49, 2.162, 6.882], [6.474, 6.625, 6.904], [6.49, 10.707, 6.878], [2.163, 2.168, 6.83], [2.17, 6.663, 6.854], [2.16, 10.647, 6.861], [2.284, 4.371, 8.273], [1.836, 8.654, 8.493], [2.175, -0.021, 8.331], [6.518, 8.699, 8.519], [6.604, 4.339, 8.404], [6.401, -0.014, 8.472], [4.138, 8.759, 9.609], [8.656, 0.357, 9.69], [0.196, 4.319, 9.81], [4.397, 4.303, 9.843], [4.227, 12.965, 10.028], [4.614, 6.585, 11.121], [3.586, 10.853, 11.463], [0.339, 2.257, 11.442], [4.112, 2.207, 11.532], [0.86, 6.183, 11.749], [7.02, 10.512, 11.827], [6.945, 7.348, 11.834], [2.187, 2.244, 13.343], [5.108, 10.871, 13.631], [5.107, 6.628, 13.813], [3.989, 0.311, 13.888], [2.318, 10.947, 13.841], [1.184, 4.597, 13.875], [6.997, 8.94, 13.871], [2.06, 7.309, 13.925], [8.047, 2.277, 13.866], [1.202, 0.14, 13.897], [4.951, 2.937, 13.897], [6.866, 4.411, 13.909], [7.833, 11.703, 13.969], [4.02, 8.766, 13.95], [3.477, 4.935, 13.969], [6.314, 0.664, 13.984], [0.641, 9.301, 13.994], [8.014, 6.471, 13.958], [0.873, 2.426, 15.813], [3.766, 11.005, 15.831], [4.239, 1.646, 15.908], [1.274, 6.04, 15.887], [2.434, 0.012, 15.961], [6.593, 6.713, 15.892], [7.085, 10.361, 15.927], [2.925, 3.62, 15.871], [5.313, 8.716, 15.934], [5.455, 4.627, 15.977], [5.77, 12.363, 15.914], [2.583, 8.954, 15.994], [8.398, 0.33, 16.01], [3.6, 6.437, 15.999], [8.15, 4.38, 15.935], [0.757, 10.787, 16.023], [6.531, 2.129, 16.034], [8.651, 8.097, 15.98], [6.495, 0.692, 17.996], [0.725, 9.369, 18.031], [3.589, 4.999, 17.954], [2.25, 2.077, 18.014], [5.132, 10.72, 18.005], [8.01, 6.401, 18.003], [8.275, 2.389, 18.01], [2.5, 11.038, 17.995], [5.347, 6.699, 17.995], [7.679, 11.588, 18.006], [1.909, 7.267, 17.996], [4.79, 2.937, 17.993], [1.049, 0.009, 18.034], [3.929, 8.646, 17.993], [6.807, 4.322, 17.993], [1.259, 4.583, 17.953], [4.152, 0.256, 17.998], [7.024, 8.911, 18.017], [0.718, 10.796, 20.044], [3.586, 6.446, 20.052], [6.476, 2.142, 20.022], [0.939, 2.348, 20.091], [3.806, 11.01, 20.062], [6.698, 6.686, 20.054], [2.386, 0.02, 20.066], [5.263, 8.653, 20.052], [8.164, 4.322, 20.048], [4.116, 1.69, 20.018], [7.008, 10.342, 20.045], [1.237, 6.007, 20.011], [2.906, 3.79, 20.028], [5.787, 12.427, 20.046], [0.034, 8.111, 20.05], [8.352, 0.293, 20.079], [2.6, 8.942, 20.054], [5.482, 4.62, 20.05], [6.498, 0.722, 22.044], [0.727, 9.368, 22.085], [3.603, 5.008, 22.103], [2.277, 2.085, 22.121], [5.136, 10.722, 22.112], [8.04, 6.404, 22.094], [8.236, 2.363, 22.12], [2.478, 11.036, 22.102], [5.366, 6.687, 22.093], [7.68, 11.58, 22.124], [1.903, 7.266, 22.078], [4.799, 2.919, 22.064], [1.05, 0.018, 22.135], [3.98, 8.63, 22.144], [6.863, 4.33, 22.132], [1.275, 4.6, 22.071], [4.151, 0.279, 22.09], [7.033, 8.921, 22.068]]}}], "notes_on_the_results": {"notes": ["in cell 1 the two interfaces together are rich in the semiconductor's anions, as the search could choose among a face's endings and add atoms; a real contact with fewer to draw on could have another barrier", "the search could add or remove atoms at the chemical potentials given, as if from a reservoir, and the interface energy includes what that gained; had the two crystals been their only source, with pure elements left over, the same cells would give 1.77 J/m², or less if those elements reacted in turn", "the calculated gap is 0.2 to 0.4 eV narrower than the measured one"]}, "run_times": ["structure search with the learned potential PET-MAD (228 atoms): 883 s on 16 vCPUs (AMD EPYC).", "r²SCAN relaxation in our DFT code (228 atoms): 520 s on 60 vCPUs (AMD EPYC).", "r²SCAN single point in our DFT code (228 atoms): 866 s on 60 vCPUs (Intel Xeon)."]}